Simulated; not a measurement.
{"formula": "Ba3Te2O9", "space_group": "P6_3/mmc", "property": "Raman spectrum", "method": {"name": "harmonic modes at Γ, from force constants, Born charges and Raman tensors by perturbation theory in r²SCAN, with Placzek's formula for a powder's areas at 532 nm and 300 K, off resonance", "program": "The DFT code, with our own scripts for the modes, their symmetries and their areas", "known_error": "In our tests on 40 insulators, half of 110 measured Raman lines were met within 1.4%, and nine in ten within 7%; the line of largest area was the one that is measured strongest in 8 of 10 crystals (whose spectra we took from memory), and no efficiency was set against a measured one."}, "notes": ["Strongest means of largest area. Widths aren't calculated, and a narrow line may stand taller.", "Only a few kinds of bond are examined in naming a mode's motion, so it may also stretch others.", "The values leave out spin–orbit coupling.", "The remaining notes are on the crystal's structure and ground state.", "The gap in r²SCAN is typically 20 to 30% too narrow, by our tests."], "structure": {"cell": {"a": 5.88, "c": 14.359}, "sites": [["Ba", "2c", "1/3", "2/3", 0.25], ["Ba", "4f", "1/3", "2/3", 0.5608], ["Te", "4e", 0, 0, 0.1495], ["O", "6h", 0.8572, 0.7144, 0.25], ["O", "12k", 0.1634, 0.3268, 0.0911]], "relaxed_in": "r²SCAN", "starting_structure": "a measured one from the Crystallography Open Database"}, "values": {"lines_allowed_by_symmetry": 19, "strongest_line_cm-1": 757, "strongest_line_percent_of_area": 37, "strongest_line_efficiency_1e-9_per_cm_per_sr": 270, "total_efficiency_1e-9_per_cm_per_sr": 710, "lines": [{"frequency_cm-1": 54, "symmetry": "E2g", "area_percent_of_strongest": "<1", "kinetic_energy_and_motion": "Ba 40%, Te 37%, O 22%; shifts Te₂O₉ groups"}, {"frequency_cm-1": 81, "symmetry": "A1g", "area_percent_of_strongest": 3, "kinetic_energy_and_motion": "Ba 100%"}, {"frequency_cm-1": 99, "symmetry": "E1g", "area_percent_of_strongest": "<1", "kinetic_energy_and_motion": "Ba 90%"}, {"frequency_cm-1": 103, "symmetry": "E2g", "area_percent_of_strongest": 12, "kinetic_energy_and_motion": "Ba 94%"}, {"frequency_cm-1": 118, "symmetry": "E1g", "area_percent_of_strongest": 5, "kinetic_energy_and_motion": "Te 46%, O 44%; turns Te₂O₉ groups"}, {"frequency_cm-1": 130, "symmetry": "E2g", "area_percent_of_strongest": 6, "kinetic_energy_and_motion": "Ba 65%, Te 21%"}, {"frequency_cm-1": 216, "symmetry": "E1g", "area_percent_of_strongest": 3, "kinetic_energy_and_motion": "O 66%, Te 34%; bends Te₂O₉ groups"}, {"frequency_cm-1": 227, "symmetry": "E2g", "area_percent_of_strongest": "<1", "kinetic_energy_and_motion": "O 100%; bends Te₂O₉ groups"}, {"frequency_cm-1": 277, "symmetry": "A1g", "area_percent_of_strongest": 29, "kinetic_energy_and_motion": "Te 77%, O 23%; bends Te₂O₉ groups"}, {"frequency_cm-1": 296, "symmetry": "E1g", "area_percent_of_strongest": 20, "kinetic_energy_and_motion": "O 100%; bends Te₂O₉ groups"}, {"frequency_cm-1": 303, "symmetry": "E2g", "area_percent_of_strongest": 19, "kinetic_energy_and_motion": "O 95%; bends Te₂O₉ groups"}, {"frequency_cm-1": 430, "symmetry": "E2g", "area_percent_of_strongest": "<1", "kinetic_energy_and_motion": "O 82%, Te 18%; bends Te₂O₉ groups"}, {"frequency_cm-1": 438, "symmetry": "A1g", "area_percent_of_strongest": 8, "kinetic_energy_and_motion": "O 86%; bends Te₂O₉ groups"}, {"frequency_cm-1": 444, "symmetry": "E1g", "area_percent_of_strongest": 2, "kinetic_energy_and_motion": "O 97%; stretches Te–O antisymmetrically"}, {"frequency_cm-1": 519, "symmetry": "E2g", "area_percent_of_strongest": 4, "kinetic_energy_and_motion": "O 96%; stretches Te–O"}, {"frequency_cm-1": 632, "symmetry": "A1g", "area_percent_of_strongest": 26, "kinetic_energy_and_motion": "O 99%; stretches Te–O symmetrically"}, {"frequency_cm-1": 694, "symmetry": "E2g", "area_percent_of_strongest": 11, "kinetic_energy_and_motion": "O 88%; stretches Te–O antisymmetrically"}, {"frequency_cm-1": 695, "symmetry": "E1g", "area_percent_of_strongest": 18, "kinetic_energy_and_motion": "O 89%; stretches Te–O antisymmetrically"}, {"frequency_cm-1": 757, "symmetry": "A1g", "area_percent_of_strongest": 100, "kinetic_energy_and_motion": "O 92%; stretches Te–O symmetrically"}], "optical_modes_by_where_symmetry_allows_them": {"Raman": "5A1g + 6E1g + 8E2g", "infrared": "5A2u + 7E1u", "neither Raman nor infrared": "A1u + 2A2g + 6B1g + 2B1u + B2g + 5B2u + 6E2u"}, "mean_electronic_permittivity": 3.58}, "ground_state": {"method": "r²SCAN", "program": "dft", "energy_above_hull_meV_per_atom": 0, "magnetic_order": "none"}, "notes_on_the_results": {"notes": ["In the vibration at 757 cm⁻¹, with the largest move of an atom taken as 0.1 Å, the first-order changes of length include −0.01 to +0.11 Å for Te–O (1.86 to 2.05 Å long, and changing most at 1.86) and −0.09 to 0.00 Å for Ba–O (2.78 to 3.34 Å long, and changing most at 2.78).", "For the three strongest lines, the sites with at least 15% of the kinetic energy are: O2 (92%) in the A1g line at 757 cm⁻¹; Te (77%) and O2 (23%) in the A1g line at 277 cm⁻¹; O1 (98%) in the A1g line at 632 cm⁻¹. An element's sites are numbered in the structure's order.", "A separate calculation of its harmonic spectrum, by frozen waves, found no imaginary mode at its own wavevectors."]}, "run_times": {"this_property": ["r²SCAN DFPT Γ-point phonons, permittivity and Born charges with their ground state (28 atoms, 32 k-points, further k-points of its own for the field's response): 91 s on 16 vCPUs (AMD EPYC).", "r²SCAN DFPT Raman tensors and χ⁽²⁾ with their ground state (28 atoms, 18 k-points, 32-point k-mesh for the density and further k-points of its own for the field's response): 2.4 min on 16 vCPUs (AMD EPYC).", "Together these used 63 vCPU-minutes."]}}